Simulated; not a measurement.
{"formula": "Co3Ga2Al", "space_group": "P4/mmm", "property": "phonon-limited electrical resistivity", "method": {"name": "An attempt at harmonic phonons and their coupling to each spin's electrons by linear response in PBEsol, without spin–orbit coupling", "program": "dft", "known_error": "It leaves out magnons and disorder of the spins, and in our tests it gave 0.24 to 0.79 times the measured resistivities of seven magnets that are ordered at 300 K, and Fe's current a polarisation of 21%, against 77% measured in a film (arXiv:2412.20531)."}, "notes": ["It's in PBEsol since we don't run r²SCAN's linear response on magnets.", "The remaining notes are on the crystal's structure and ground state.", "r²SCAN can give a metal moments that are too large, or that the real one lacks, and can choose the wrong order."], "structure": {"cell": {"a": 2.87, "c": 8.397}, "sites": [["Co", "1a", 0, 0, 0], ["Co", "2g", 0, 0, 0.3331], ["Ga", "2h", 0.5, 0.5, 0.168], ["Al", "1d", 0.5, 0.5, 0.5]], "relaxed_in": "r²SCAN", "starting_structure": "a calculated one from the Open Quantum Materials Database"}, "values": {"resistivity_300K_microohm_cm": null}, "ground_state": {"method": "r²SCAN", "program": "dft", "energy_above_hull_meV_per_atom": 0, "magnetic_order": "antiferromagnetic"}, "notes_on_the_results": {"notes": ["No value is given. PBEsol loses its moments, so the response would be of another state than the ground state's. Either state may be the real one."]}, "run_times": {"this_property": ["PBEsol single point, 3 runs (12 atoms): from 11 s (64 k-points, spin-polarised) to 49 s (576 k-points, spin-polarised) on 4 vCPUs (Intel Xeon), summing to 76 s.", "PBEsol relaxation (12 atoms, 324 k-points, spin-polarised, 6 steps): 11 s on 16 vCPUs (AMD EPYC).", "Together these used 8.0 vCPU-minutes."]}}